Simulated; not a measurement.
{"formula": "Sc12Ni5Bi", "space_group": "Immm", "property": "relaxed structure and formation energy", "method": {"name": "r²SCAN", "program": "dft", "known_error": "On magnetic metals in our tests, it missed measured formation enthalpies by 0.08 eV per atom and volumes by 2% on average. Its competing phases and elements may have used any of our builds. Put on one zero, their energies agreed within 0.13 meV per atom in nine of ten, but about one magnetic run in fifty ended in another state."}, "notes": ["A learned potential took the relaxation's first steps, and DFT finished it. No distortion of lower symmetry was looked for, except any that an order of spins or orbitals brings, so the crystal may be unstable against one.", "The values with spin–orbit coupling rest on a further run, with no atom moved and the spins started along c. All the others leave it out.", "The hull is built from a list of measured and predicted phases of these elements, in the same method. Most of those were relaxed by a learned potential and then loosely by DFT, which in a few left the potential's cell as it was.", "In our tests the cohesive energies of 22 transition metals missed by 0.4 eV per atom on average, and a compound carries its elements' errors in proportion.", "Without spin–orbit coupling, which lowers free atoms of Tl, Pb, Bi and Po, the cohesive energy is too high.", "The states at the Fermi level are averaged over about 0.1 eV.", "A label such as Sc1 counts that element's sites, in the structure's order.", "The formation energy is relative to hcp Sc (ferromagnetic in r²SCAN, unlike the real metal; the moments lower that metal by about 40 meV per Sc atom), ferromagnetic fcc Ni and rhombohedral Bi.", "Our list of phases has no other structure of this formula, so none was compared.", "r²SCAN can give a metal moments that are too large, or that the real one lacks, and can choose the wrong order."], "caution": "Some of these results are doubtful; see the notes after them.", "structure": {"cell": {"a": 8.753, "b": 8.858, "c": 9.264}, "sites": [["Sc", "8l", 0, 0.199, 0.2125], ["Sc", "8m", 0.3031, 0, 0.3197], ["Sc", "8n", 0.2876, 0.1792, 0], ["Ni", "2a", 0, 0, 0], ["Ni", "4g", 0, 0.3603, 0], ["Ni", "4j", 0.5, 0, 0.129], ["Bi", "2c", 0.5, 0.5, 0]], "relaxed_in": "r²SCAN", "before_relaxation": {"source": "a calculated one from the Alexandria database", "space_group": "Immm", "cell": {"a": 8.777, "b": 8.856, "c": 9.336}, "sites": [["Sc", "8l", 0, 0.1981, 0.216], ["Sc", "8m", 0.303, 0, 0.3193], ["Sc", "8n", 0.285, 0.1799, 0], ["Ni", "2a", 0, 0, 0], ["Ni", "4g", 0, 0.3583, 0], ["Ni", "4j", 0.5, 0, 0.1281], ["Bi", "2c", 0.5, 0.5, 0]]}}, "values": {"formation_energy_eV_per_atom": -0.401, "energy_above_hull_meV_per_atom": 0, "cohesive_energy_eV_per_atom": 4.51, "band_gap_eV": 0.0, "states_at_fermi_level_per_eV_per_atom": 0.79, "unenhanced_sommerfeld_coefficient_mJ_per_K2_per_mol_of_atoms": 1.86, "density_g_per_cm3": 4.82, "volume_Å3_per_atom": 19.95, "magnetic_order": "ferromagnetic", "kind_of_order_is_decided_in_this_method": false, "net_moment_μB_per_formula_unit": 1.46, "formation_energy_with_spin_orbit_eV_per_atom": -0.395, "band_gap_with_spin_orbit_eV": 0.0, "states_at_fermi_level_with_spin_orbit_per_eV_per_atom": 0.8, "dimensions_of_bonding": 3, "is_polar": false, "nearest_neighbours_Å": {"Ni–Ni": 2.39, "Sc–Ni": 2.43, "Sc–Bi": 3.14}, "neighbours": {"Sc1": "3 Ni (1 at 2.43, 1 at 2.64 and 1 at 3.04 Å, the nearest two 78° apart), 9 Sc at 3.19 to 3.53 Å and 1 Bi at 3.19 Å", "Sc2": "3 Ni (1 at 2.47 and 2 at 2.70 Å), 1 Bi at 3.14 Å and 10 Sc at 3.19 to 3.45 Å", "Sc3": "4 Ni (2 at 2.72, 1 at 2.98 and 1 at 2.99 Å), 9 Sc at 3.17 to 3.42 Å and 1 Bi at 3.40 Å", "Ni1": "8 Sc (4 at 2.64 and 4 at 2.98 Å)", "Ni2": "8 Sc (2 at 2.43, 4 at 2.70 and 2 at 2.99 Å) and 1 Ni at 2.47 Å", "Ni3": "1 Ni at 2.39 Å and 8 Sc (2 at 2.47, 4 at 2.72 and 2 at 3.04 Å)", "Bi": "12 Sc (4 at 3.14, 4 at 3.19 and 4 at 3.40 Å) [icosahedron]"}, "lowest_mixture_of_other_formulas": [{"formula": "Sc2Ni", "space_group": "Pnma", "share_of_atoms": 0.833, "formation_energy_eV_per_atom": -0.337, "structure_is_by_analogy": true}, {"formula": "Sc2Bi", "space_group": "P4/nmm", "share_of_atoms": 0.167, "formation_energy_eV_per_atom": -0.66, "structure_is_by_analogy": true}], "energy_above_that_mixture_meV_per_atom": -11}, "notes_on_the_results": {"notes": ["Another state ties with parallel spins, which are shown by convention.", "The relaxed crystal is itself among the listed phases, one from Alexandria.", "The magnetic order is undecided, since the lowest states are too close to rank with confidence."]}, "run_times": {"relaxation_and_ground_state": ["The learned potential PET-OMat, first guess at the structure, which DFT may not use (18 atoms): 9 s on 4 vCPUs (Intel Xeon).", "r²SCAN single point, 2 runs (18 atoms): 30 s (96 k-points, light settings) and 38 s (3×3×3 k-mesh, spin-polarised) on 4 vCPUs (AMD EPYC).", "r²SCAN single point, 8 runs (spin-polarised): from 15 s (18 atoms, 96 k-points, light settings) to 3.2 min (72 atoms, 64 k-points) on 16 vCPUs, summing to 11 min.", "r²SCAN relaxation, 2 runs (18 atoms, 108 k-points, spin-polarised, 6 steps): 63 to 92 s each on 16 vCPUs (Intel Xeon).", "r²SCAN single point with band energies (18 atoms, 256 k-points, bands at 102 k-points, spin-polarised): 68 s on 16 vCPUs (AMD EPYC).", "r²SCAN single point with density of states (18 atoms, 4×4×4 k-mesh, 8×8×8 k-mesh for the density of states, spin-polarised): 30 s on 16 vCPUs (AMD EPYC).", "r²SCAN+SOC single point with density of states (18 atoms, 4×4×4 k-mesh, 8×8×8 k-mesh for the density of states): 1.9 min on 16 vCPUs (AMD EPYC).", "Together these used 4.8 vCPU-hours."]}}